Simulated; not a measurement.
{"material": "amorphous Ta₈₆Ti₈Ga₆ oxide", "family": "optical oxide films and glasses", "design": {"base": "Ta", "second": "Ti", "second_percent": 8, "third": "Ga", "third_percent": 6, "fourth": null, "fourth_percent": 0}, "nominal_atomic_percent": {"Ga": 1.76, "O": 70.59, "Ta": 25.29, "Ti": 2.35}, "method": "The learned potential PET-MAD-S 1.6 cooled 6 melts of about 101 atoms (starting temperature 4200 to 4400 K) at 93 to 97 K/ps, with its pressure corrected to DFT's, to 45% of their starting temperature, and then to 300 K in a few ps. r²SCAN+rVV10 then relaxed each glass's atoms and volume at 0 K. Springs kept the hot anions from pairing. So fast a quench leaves more disorder than a real glass has, and the composition may really crystallise or unmix. VASP then calculated the cells in r²SCAN+rVV10 at one k-point, without spin. A cell counts as relaxed if no force is over 0.15 eV/Å. A learned potential proposes how the ions follow a strain or a field, and directions in which it slides are pinned. That can leave one cell's modulus a fifth too high. The moduli are Voigt's averages, an upper bound. Neighbours are counted within 1.32 times the cation's usual distance to its three nearest anions, and their means are over the cations. The mean bond length averages each kind of bond's median. The formation energy is from the elements' crystals and molecules, whose runs had their own cutoff and k-meshes, with no correction. The electrons' responses are plain r²SCAN's. The spectrum is of independent electrons on a finer mesh, with the empty bands raised by HSE06's shift. Tauc's line is fitted where α is 30,000 to 200,000 per cm, and no gap is given where it ends well below the cells' lowest transitions. The index is at 633 nm, from ε∞ in a finite field, with that spectrum's dispersion.", "check_against_measurements": {"summary": "Against measurements on dense films and bulk glasses of oxides and oxynitrides, this method's mean error, and its root-mean-square error in a change, were: density 1% low and 5% (45 cases); Young's modulus 18% low and 21% (29 cases); index 1% high and 3% (34 cases); dielectric constant κ 3% low and 37% (76 cases); Tauc gap 13% low and 23% (31 cases, and 1 with no value). Over amorphous materials of all sorts, they were 1% high and 2% for 50 bond lengths, and 1% high and 13% for 53 coordination numbers. No formation energy or thermal conductivity was compared.", "properties": {"density": {"bar": "met", "least_change_taken_as_resolved": "12%"}, "Young's modulus": {"bar": "missed, with an error in a change of 21% (23% among films), against a bar of 11% and 64% for predicting no change", "least_change_taken_as_resolved": "26%"}, "refractive index": {"bar": "missed, with an error in a change of 4.1% among films, against a bar of 3.5% and 19% for predicting no change", "least_change_taken_as_resolved": "7%"}, "dielectric constant κ": {"bar": "missed, with an error in a change of 37% (45% among films), against a bar of 15% and 90% for predicting no change", "least_change_taken_as_resolved": "57%"}, "Tauc gap": {"bar": "missed, with an error in a change of 23%, against a bar of 9% and 39% for predicting no change", "least_change_taken_as_resolved": "26%"}, "mean bond length": {"bar": "missed, with an error in a change of 2.7% among films, against a bar of 2% and 22% for predicting no change", "least_change_taken_as_resolved": "4%"}, "mean coordination number": {"bar": "missed, with an error in a change of 13% (15% among films), against a bar of 10% and 69% for predicting no change", "least_change_taken_as_resolved": "17%"}}}, "density_g_per_cm3": {"mean": 6.882, "standard_error": 0.155, "cells": 6}, "youngs_modulus_gpa": {"mean": 79.183, "standard_error": 3.116, "cells": 6}, "refractive_index": {"mean": 2.068, "standard_error": 0.025, "cells": 4}, "static_dielectric_constant": {"mean": 17.663, "standard_error": 1.116, "cells": 4}, "tauc_gap_ev": {"mean": 4.594, "standard_error": 0.069, "cells": 4}, "mean_coordination": {"mean": 5.41, "standard_error": 0.045, "cells": 6}, "mean_bond_length_angstrom": {"mean": 1.94, "standard_error": 0.004, "cells": 6}, "formation_energy_ev_per_atom": {"mean": -2.979, "standard_error": 0.003, "cells": 6}, "reuss_lower_bound_on_youngs_modulus_gpa": 65.937, "neighbours": {"Ga": {"O": {"number": 4.364, "median_distance_angstrom": 1.868}}, "O": {"Ga": {"number": 0.112, "median_distance_angstrom": 1.868}, "Ta": {"number": 1.981, "median_distance_angstrom": 1.949}, "Ti": {"number": 0.162, "median_distance_angstrom": 1.872}}, "Ta": {"O": {"number": 5.529, "median_distance_angstrom": 1.949}}, "Ti": {"O": {"number": 4.929, "median_distance_angstrom": 1.872}}}, "spectrum": {"note": "Near and below the gap it includes the defect states that so fast a quench leaves.", "photon_energy_ev": [3.6, 4.1, 4.6, 5.1, 5.6, 6.1, 6.6, 7.1, 7.6], "epsilon_2": [0.0, 0.0, 0.02, 0.648, 2.431, 4.283, 5.264, 5.31, 4.949]}, "notes_on_the_results": {"remarks": ["HSE06's highest filled and lowest empty levels at Γ, which may be a defect's, lie 4.63, 4.75, 4.69, 4.93 eV apart in the cells. It puts the six levels on each side of the gap 1.11 eV further apart, on average, than r²SCAN does.", "Tauc's line is fitted to the cells' mean r²SCAN spectrum of independent electrons, raised by that much, where α is 30,000 to 200,000 cm⁻¹. α first reaches 10,000 cm⁻¹ at 4.75 eV and 100,000 cm⁻¹ at 5.25 eV.", "The cells' own indices are 2.127, 2.077, 2.064, 2.005, and those cells' mean density is 6.928 g/cm³."]}, "run_times": ["melt and quench on the learned potential PET-MAD-S 1.6 (with VASP's single points, to correct its pressure), 6 runs (98 to 102 atoms): 7,706 to 10,685 s each on 4 vCPUs (AMD EPYC).", "r²SCAN+rVV10 relaxation in VASP, 6 runs (98 to 102 atoms): 928 to 5,994 s each on 16 vCPUs (AMD EPYC).", "r²SCAN response to a field in VASP, 4 runs (99 to 102 atoms): 2,406 to 5,158 s each on 16 vCPUs (AMD EPYC).", "r²SCAN+rVV10 force constants in VASP, 4 runs (99 to 102 atoms): 1,341 to 2,041 s each on 16 vCPUs (AMD EPYC, Intel Xeon).", "r²SCAN+rVV10 elastic constants in VASP, 6 runs (98 to 102 atoms): 2,393 to 3,470 s each on 16 vCPUs (AMD EPYC).", "HSE06 levels in VASP, 4 runs (99 to 102 atoms): 225 to 790 s each on 16 vCPUs (AMD EPYC, Intel Xeon).", "r²SCAN optical spectrum in VASP, 4 runs (99 to 102 atoms): 744 to 1,848 s each on 16 vCPUs (AMD EPYC, Intel Xeon).", "r²SCAN response to a field in VASP (again, by damped steps, as the Born charges had missed their sum rule) (102 atoms): 4,313 s on 16 vCPUs (AMD EPYC)."]}